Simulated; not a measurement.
{"formula": "VCrCo", "space_group": "P4/nmm", "property": "magnetocrystalline anisotropy and orbital moments", "method": {"name": "r²SCAN with spin–orbit coupling, in the projected form, by second variation, summed by tetrahedra", "program": "dft", "known_error": "On 20 ferromagnetic metals in our tests, given their measured structures and orders, it had the measured easy direction for 16 and the anisotropy constant within a factor of two for 10, but another order can reverse its sign. r²SCAN has no unique form for spins that can tilt. On 60 random magnets with small cells, in the DFT code but with smearing, older PAW data and coarser k-meshes, the spin–orbit part in its multicollinear form, which we trust less, differed from the projected form's by a median of 21%, and had the other sign for 6. In the projected form, second variation came within 10% of self-consistent runs for 56 of the 58 of those that had both."}, "notes": ["In the calculated order, spins are opposed in all of the Co–V pairs at 2.46 Å and in all of the Cr–Cr pairs at 2.51 Å. The real crystal's pattern can be another.", "The anisotropy is for 0 K, and includes the dipolar energy. We haven't tested the orbital moments against measurements.", "The remaining notes are on the crystal's structure and ground state.", "r²SCAN puts the magnetic metals Cr, Fe and Co too low in energy beside many of their compounds, so one that has been made can seem unstable, most of all where that element is among its competing phases.", "r²SCAN can give a metal moments that are too large, or that the real one lacks, and can choose the wrong order."], "values": {"anisotropy_constant_MJ_per_m3": -1.19, "anisotropy_energy_meV_per_magnetic_atom": -0.09, "easy_plane_at_right_angles_to": "c", "direction_is_clear_of_the_k_point_error": true, "orbital_moments_μB": {"spins along c": {"V": -0.014, "Cr": -0.007, "Co": 0.064}, "spins along a": {"V": -0.014, "Cr": -0.005, "Co": 0.068}}}, "structure": {"origin_choice": 2, "cell": {"a": 2.912, "c": 8.61}, "sites": [["V", "2c", 0.25, 0.25, 0.2402], ["Cr", "2c", 0.25, 0.25, 0.5836], ["Co", "2c", 0.25, 0.25, 0.9156]], "relaxed_in": "r²SCAN", "starting_structure": "a calculated one from the Alexandria database"}, "ground_state": {"method": "r²SCAN", "program": "dft", "energy_above_hull_meV_per_atom": 71, "magnetic_order": "antiferromagnetic"}, "notes_on_the_results": {"notes": ["Spin–orbit coupling is added to the collinear state by second variation. In r²SCAN the spin moments within atomic spheres are V ±0.89, Cr ±1.89, Co ±1.74 μB. The magnetic atoms are taken to be those of V, Cr and Co.", "The spins lie in the plane at right angles to c. Along c they cost 0.090 meV per magnetic atom more, so K = −1.19 MJ/m³, to within about 0.03 from the k-points and how they are summed.", "In meV per magnetic atom, the energy along a less that along c is made of −0.069 from spin–orbit coupling in second variation with smearing, −0.005 from removing the smearing and −0.016 from the dipolar fields between the atoms (without a sample's shape). Half the change in each element's spin–orbit energy is V +0.001, Cr −0.003, Co −0.066. That splits what two elements cause together equally between them, and would add up to the first part if second order were exact.", "Orbital moments are means over a site's atoms, projected on orthogonalised (Löwdin) atomic orbitals, in second variation, and positive where parallel to the atom's spin.", "The dipolar part is summed over the spin density of the run without spin–orbit coupling. It leaves out each atom's field on itself, taking an atom to be all the points that lie nearest to it.", "In its projected form, r²SCAN sees the spin density only along the direction that is being tested, so a tilt of the spins away from that direction has no exchange field.", "The finest k-mesh has 4,056 points. The directions' energies are summed on it by tetrahedra, which have no smearing but converge more slowly with the k-mesh. The density, the spin and orbital moments and the elements' shares have a Gaussian smearing of 0.1 eV. The PAW data and the cutoff, of 561 eV, are the defaults of the DFT code."]}, "run_times": {"this_property": ["r²SCAN single point (12 atoms, 507 k-points, spin-polarised): 27 s on 4 vCPUs (Intel Xeon).", "NumPy and SciPy, dipolar sum over the spin density: 4 s on 4 vCPUs (Intel Xeon).", "r²SCAN single point with force-theorem magnetic anisotropy, continued from the converged state (12 atoms, 507 k-points, 4,056-point k-mesh for the non-self-consistent bands, spin-polarised): 7.3 min on 4 vCPUs (Intel Xeon).", "Together these used 31 vCPU-minutes."]}}